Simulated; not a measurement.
{"formula": "Cr(O2)F4", "space_group": "P-1", "property": "magnetic ordering temperature, exchange couplings and magnons", "method": {"name": "r²SCAN+rVV10 fit to collinear orders' energies, with a classical Monte Carlo", "program": "The DFT code and UppASD 6.0.2", "known_error": "On insulators in our tests, it came within a quarter of the measured ordering temperature for 8 of 17, and was mostly too high."}, "notes": ["The couplings are from the energies of collinear orders, with the relaxed crystal held. 26 runs were made, in cells of up to 28 atoms. The k-meshes have 56 to 120 points.", "The Curie–Weiss temperature is much rougher than an ordering temperature, and can have the wrong sign where couplings compete.", "With the same couplings, quantum spins S would have mean-field and Curie–Weiss temperatures (S + 1)/S times as large as these classical ones.", "For Cr, Mn, Fe and Ni, r²SCAN's couplings are about 1.2 to 2.2 times too strong (judging by Alaei et al., arXiv:2504.15764). Classical spins order too low, which partly hides that in the temperature.", "The remaining notes are on the crystal's structure and ground state.", "Without a U, the gap in r²SCAN+rVV10 of a compound with moments on an open d shell can be several times too narrow.", "r²SCAN+rVV10 can choose the wrong magnetic order, or give one to a crystal that really has none."], "caution": "Some of these results are doubtful; see the notes after them.", "values": {"neel_temperature_K": null}, "structure": {"cell": {"a": 2.933, "b": 4.375, "c": 7.391, "alpha": 105.82, "beta": 92.81, "gamma": 91.88}, "sites": [["Cr", "1a", 0, 0, 0], ["O", "2i", 0.5069, 0.6381, 0.5035], ["F", "2i", -0.0191, 0.1361, 0.7988], ["F", "2i", 0.4838, 0.7272, 0.8997]], "relaxed_in": "r²SCAN+rVV10", "starting_structure": "a calculated one from the Alexandria database"}, "ground_state": {"method": "r²SCAN+rVV10", "program": "dft", "energy_above_hull_meV_per_atom": 63, "magnetic_order": "antiferromagnetic"}, "notes_on_the_results": {"notes": ["The fit is too poor for any of the figures below to be given as a value. Such a misfit comes from couplings of more than two spins, from orbitals that are filled differently in different orders, or from longer couplings than could be fitted.", "They are fitted to E = −Σ J e·e over pairs of unit vectors, so a positive J favours parallel spins. There are 7 couplings, out to 7.4 Å, which take in those of longer bonds. Of the couplings, 6 are too small to tell from none, and taken as none. The fit misses the energies by 410 meV per spin, where those energies span 1400 meV per spin. The spins are Cr 4.0 μB, by the orders' net moments.", "The chief couplings in meV, each with the first atom's number of such neighbours and how their spins lie: Cr–Cr +300.3 (2 at 2.93 Å, opposed).", "All of one atom's couplings add up to: Cr −601 meV. In such a sum each counts as positive where it favours this order. In the model, parallel spins lie 601 meV per spin below this order, with the structure held.", "Cooled in UppASD, the model ends in a spiral or canted state, 600 meV per spin below this order. In that state the Cr–Cr pairs at 2.93 Å that are opposed in this order have a mean cosine of +1.00. The gain is under twice what the fit misses its own energies by, so it doesn't show which state is really lower.", "In a classical Monte Carlo (UppASD) it is disordered even at a twenty-fifth of the 2320 K of mean field, so no ordering temperature or magnons are given. Its couplings of over a twentieth of the strongest join the spins only into chains. The Curie–Weiss temperature is +2320 K for these classical spins.", "The remaining notes are on the crystal's structure and ground state.", "The crystal's relaxation moved far from the starting structure.", "Another structure of this formula, one from Alexandria in space group P-1 too but with its atoms arranged differently, lies 5 meV per atom below the crystal."]}, "run_times": {"this_property": ["r²SCAN+rVV10 single point, 26 runs (spin-polarised): from 10 s (14 atoms, 120 k-points) to 33 s (28 atoms, 60 k-points) on 16 vCPUs (AMD EPYC), summing to 8.4 min.", "UppASD, classical Heisenberg Monte Carlo temperature scan with the model's ground state (2 spins and 2 couplings per cell, supercells of some thousands of spins): 15 s on 16 vCPUs (AMD EPYC).", "Together these used 2.3 vCPU-hours."]}}